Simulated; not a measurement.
{"formula": "BaCaF5", "space_group": "Pmmm", "property": "plasma frequency and Fermi velocity", "method": {"name": "r²SCAN", "program": "The DFT code and BoltzTraP2 26.3.1", "known_error": "In our tests on 28 metals, its plasma frequencies missed the measured ones by 13% in the median and were mostly too high, most of all in the magnets Fe and FeSn, at 1.7 and 2.6 times the measured."}, "notes": ["BoltzTraP2 interpolated the bands from 455 irreducible k-points. The sums over the Fermi surface are at 300 K, without spin–orbit coupling. The plasma frequency is Drude's, unscreened. All electrons are taken to have one mean free path λ, which isn't calculated. Correlations that make electrons heavier are left out.", "These are the figures of the magnetic order that is given, and can change much with that order.", "The remaining notes are on the crystal's structure and ground state.", "r²SCAN can give a metal moments that are too large, or that the real one lacks, and can choose the wrong order."], "caution": "The crystal's structure or ground state is in some doubt; see the notes after the results.", "structure": {"cell": {"a": 4.06, "b": 6.116, "c": 8.207}, "sites": [["Ba", "1a", 0, 0, 0], ["Ba", "1c", 0, 0, 0.5], ["Ca", "2t", 0.5, 0.5, 0.2287], ["F", "2o", 0.5, 0.2848, 0], ["F", "2p", 0.5, 0.3376, 0.5], ["F", "2s", 0.5, 0, 0.2823], ["F", "4u", 0, 0.3017, 0.2492]], "relaxed_in": "r²SCAN", "starting_structure": "a calculated one from the Alexandria database"}, "values": {"plasma_frequency_eV": 0.82, "rms_fermi_velocity_1e5_m_per_s": 0.74, "resistivity_times_mean_free_path_1e-16_ohm_m2": 58.8, "lowest_plasma_frequency_eV": 0.38, "highest_plasma_frequency_eV": 1.15, "resistivity_times_mean_free_path_along_best_axis_1e-16_ohm_m2": 34.0, "resistivity_times_mean_free_path_along_worst_axis_1e-16_ohm_m2": 202, "spin_polarisation_of_current_percent": -100}, "ground_state": {"method": "r²SCAN", "program": "dft", "energy_above_hull_meV_per_atom": 63, "magnetic_order": "ferromagnetic", "kind_of_order_is_decided_in_this_method": false}, "notes_on_the_results": {"notes": ["The plasma frequency is 1.15 eV along b, 0.76 along a and 0.38 along c, with a root mean square of 0.82.", "The resistivity times λ is 34.0 × 10⁻¹⁶ Ω m² along b, 60.1 along a and 202 along c, with a harmonic mean of 58.8.", "The mean plasma frequency is 0.00 eV for the majority spin and 0.82 eV for the minority spin, which add in squares. In these sums the two spins have 0.00 and 0.68 states per eV and atom. With one relaxation time, the current's spin polarisation is 100%, in favour of the minority spin.", "The remaining notes are on the crystal's structure and ground state.", "The crystal's relaxation began in space group P4/mmm with 7 atoms in the primitive cell, and didn't keep that symmetry.", "The magnetic order is undecided, since the lowest states are too close to rank with confidence.", "The ground state's Fermi level lies about 0.2 eV below a gap of about 0.6 eV, with 1 hole between them for every 14 atoms. The crystal's carriers and moments are those of holes in its anions' p bands. A functional without exact exchange spreads such holes too far, and so can a hybrid on the same symmetric structure. A real crystal would probably trap them, on single anions or in bonds between two, and not be a magnetic metal."]}, "run_times": {"this_property": ["r²SCAN single point with band energies, 5 runs (14 atoms, 432 k-points, spin-polarised): from 25 s (bands at 84 k-points) to 38 s (bands at 320 k-points) on 16 vCPUs (AMD EPYC), summing to 2.6 min.", "BoltzTraP2, band interpolation and Boltzmann transport, 3 runs (14 atoms, 8 bands): from 5 s (84 irreducible k-points) to 5 s (455 irreducible k-points) on 4 vCPUs (AMD EPYC), summing to 15 s.", "Together these used 43 vCPU-minutes."]}}